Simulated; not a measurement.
{"subject": "Segregation of In to the coincidence interface of Cu(111) with O-terminated α-quartz SiO2(0001)", "series": ["Guests at the coincidence interface of Cu(111) with O-terminated α-quartz SiO2(0001), in which the guest changes", "In at the interfaces of Cu (fcc), in which the other material or the faces that meet changes"], "method": "Plane-wave PAW r²SCAN, at a cutoff of 540 eV, with no spin–orbit coupling, zero-point energy or entropy. The periodic cell has 138 sites and one guest for every 0.66 nm² of the interface, 8.8 Å from its images. Its size is fixed, and its second interface, whose atoms are held, is 14.3 Å away across the Cu. The learned potential PET-MAD proposed forms at the interface from 24 starts. r²SCAN relaxed 7 of those forms, mostly the likeliest to be lowest. The perfect crystal, in a cell of 108 sites, was searched likewise. The starts had the guest both on sites and in holes, and an atom that it replaces goes to the perfect crystal. A guest beside a vacancy wasn't tried, and a large one may lie lower there. Nor was it tried on the sites of the SiO2 or inside that, where it may lie lower. Relaxations ran to 0.015 eV/Å, looser than the program's default, on 6 k-points with a Gaussian smearing of 0.25 eV. Each energy is a single point on 36 k-points, at a smearing of 0.15 eV, with a search for lower electronic states, extrapolated to no smearing. In those the program solves a few k-points and interpolates to the rest, which isn't its default, and the search's trials take a coarser mesh. The other cells' meshes are about as dense. The other methods are such single points on r²SCAN's lowest structures, scaled to their own volume of Cu: PBEsol (510 eV, lengths × 0.9964) and RPBE (510 eV, lengths × 1.0269). Neighbours are an element's atoms up to 1.25 times as far as its nearest. A segregation energy is a form's energy less that of the guest's lowest form in the perfect crystal, so a negative one means that the interface binds it. Whether the guest would dissolve or precipitate isn't tested.", "known_errors": "In our tests on 6 cases at interfaces, twice the area moved the lowest segregation energy by 0.04 eV on average (8% of the mean size, and at most 0.11 eV), and the change in the work of separation by 0.07 eV on average (8% of the mean size, and at most 0.18 eV). Harder searches on other potentials found a form over 0.05 eV lower, in the bulk or at the interface, in none of 20 random cases, and on the faces in 4 of 20. None of those tests had a compound wire or SiO2. ", "lab_check": "Too few measurements could be compared to pass or fail our segregation energies at interfaces. Against the only one, a loosely measured enthalpy at Al's interface with Al₂O₃, r²SCAN bound the guest too weakly, by 57% of the measured size.", "clean_interface": {"method": "r²SCAN", "surface_cells_of_wire_and_partner": [4, 1], "angle_between_their_shortest_lattice_vectors_deg": 0.0, "wire_strain_percent": 0, "partner_principal_strains_percent": [2.8, 2.8], "wire_thickness_A": 14.3, "partner_thickness_A": 10.9, "wire_atoms_in_a_full_layer": 12, "wire_atoms_added_at_the_interface": 3, "wires_outer_layers": [{"atoms": 3, "spacing_from_the_partners_first_layer_A": 0.12}, {"atoms": 12, "spacing_from_the_partners_first_layer_A": 2.1}], "pairs_across_the_interface": {"Cu-O": {"shortest_A": 1.81, "within_2.38_A": {"pairs_per_nm2": 18.1, "mean_A": 1.93}}, "Cu-Si": {"shortest_A": 2.73, "within_2.92_A": {"pairs_per_nm2": 9.0, "mean_A": 2.76}}}, "work_of_separation_J_m2": 4.25, "parted_face": "The faces keep the interface's own arrangement or number of atoms, so they aren't both perfect.", "work_of_adhesion_against_a_perfect_face_J_m2": 3.77, "work_of_parting_one_layer_within_the_wire_J_m2": 3.17, "bonds_that_the_partners_bare_face_formed_A": {"O-O": [1.61, 1.61, 1.61]}, "found_by": "learned potentials' searches over translations and the number of the wire's atoms, with the lowest forms relaxed in r²SCAN. The orientation and termination were chosen, and the interface was kept sharp."}, "in_the_perfect_crystal": [{"form": "in place of Cu", "r²SCAN": {"site_without_the_guest": {"neighbours": "12 Cu at a mean 2.53 Å", "Voronoi_volume_A3": 11.4}, "guest_to_neighbours_A": {"Cu": [2.61, 2.62, 2.62, 2.62, 2.62, 2.62, 2.62, 2.62, 2.62, 2.62, 2.62, 2.62]}, "guest_Voronoi_volume_A3": 12.7, "largest_move_of_the_host_A": 0.09, "guest_Bader_charge_e": 0.41}}], "at_the_interface": [{"form": "off its site, 0.7 Å from the plane, towards the SiO2, with one Cu site (the roomiest) left empty 1.7 Å away", "such_places_per_nm2": 4.52, "r²SCAN": {"site_without_the_guest": {"neighbours": "2 O at a mean 1.81 Å and 4 Cu at a mean 2.66 Å", "Voronoi_volume_A3": 13.3}, "guest_off_that_site_A": 1.7, "guest_to_neighbours_A": {"O": [2.07, 2.17, 2.26, 2.43], "Cu": [2.44, 2.79, 2.94, 3.02]}, "guest_Voronoi_volume_A3": 13.2, "largest_move_of_the_host_A": 0.72, "guest_Bader_charge_e": 1.37, "segregation_energy_eV": -0.91}}, {"form": "in place of Cu, 1.1 Å from the plane", "such_places_per_nm2": 4.52, "r²SCAN": {"site_without_the_guest": {"neighbours": "1 O at a mean 2.05 Å and 10 Cu at a mean 2.59 Å", "Voronoi_volume_A3": 11.9}, "guest_off_that_site_A": 0.33, "guest_to_neighbours_A": {"O": [2.2], "Cu": [2.58, 2.59, 2.61, 2.64, 2.64, 2.67, 2.85, 2.89, 2.9, 2.96]}, "guest_Voronoi_volume_A3": 14.2, "largest_move_of_the_host_A": 0.41, "guest_Bader_charge_e": 0.78, "segregation_energy_eV": -0.64}}, {"form": "in place of Cu, 1.1 Å from the plane", "such_places_per_nm2": 4.52, "r²SCAN": {"site_without_the_guest": {"neighbours": "1 O at a mean 2.03 Å and 10 Cu at a mean 2.58 Å", "Voronoi_volume_A3": 11.7}, "guest_to_neighbours_A": {"O": [2.19], "Cu": [2.58, 2.59, 2.6, 2.64, 2.64, 2.67, 2.82, 2.85, 2.9, 2.92]}, "guest_Voronoi_volume_A3": 14.0, "largest_move_of_the_host_A": 0.4, "guest_Bader_charge_e": 0.77, "segregation_energy_eV": -0.58}}, {"form": "in place of Cu, 1.4 Å from the plane", "such_places_per_nm2": 4.52, "r²SCAN": {"site_without_the_guest": {"neighbours": "10 Cu at a mean 2.50 Å and 4 O at a mean 3.39 Å", "Voronoi_volume_A3": 12.9}, "guest_to_neighbours_A": {"Cu": [2.53, 2.59, 2.59, 2.6, 2.64, 2.64, 2.65, 2.65, 2.68, 2.69], "O": [3.01, 3.23, 3.47, 3.49]}, "guest_Voronoi_volume_A3": 14.9, "largest_move_of_the_host_A": 0.3, "guest_Bader_charge_e": 0.45, "segregation_energy_eV": -0.17}}, {"form": "in place of Cu, 3.3 Å from the plane (the tightest site)", "such_places_per_nm2": 4.52, "r²SCAN": {"site_without_the_guest": {"neighbours": "12 Cu at a mean 2.52 Å", "Voronoi_volume_A3": 11.2}, "guest_to_neighbours_A": {"Cu": [2.54, 2.55, 2.57, 2.57, 2.59, 2.6, 2.61, 2.61, 2.62, 2.64, 2.64, 2.69]}, "guest_Voronoi_volume_A3": 12.5, "largest_move_of_the_host_A": 0.14, "guest_Bader_charge_e": 0.45, "segregation_energy_eV": 0.16}}], "lowest_form": {"segregation_energy_eV": {"r²SCAN": -0.91, "PBEsol": -0.88, "RPBE": -0.64}, "agreement": "The methods agree on the sign. In r²SCAN, PBEsol and RPBE the interface binds the guest. They span 0.27 eV, or 30% of the largest."}, "cohesion": {"method": "The cell is parted between its two materials by 13 Å of vacuum, with a dipole correction, and relaxed. The change in the work of separation is the guest's energy on the faces less that in its lowest form at the interface (Rice and Wang's measure), so a positive one strengthens it and a negative one embrittles it. This is ideal brittle parting, with no plasticity, and it matters only as far as the guest gathers there. r²SCAN relaxed 4 of the potential's forms on the faces. The two materials stay joined at the cell's second interface.", "lab_check": "This sort missed its lab check, of the sign of a guest's effect on adhesion. With the guest in the lowest form that counted on either face, r²SCAN (in some cases r²SCAN+rVV10) had the right sign in 12 of 13 cases where it lowers a measured adhesion, and in 6 of 11 where it raises one (3 of 11 before we found values on oxides' faces unsound, and stopped counting them). With the guest kept on the wire's face those were 9 of 13 and 9 of 11. Most of the measurements are loose, and a bare face can be far more reactive than a real one.", "doubts": ["The bare oxygen-rich face is far more reactive than a real one, and the lowest way of pairing its oxygens wasn't searched for.", "Some of these results are doubtful; see the notes after them."], "with_the_guest_on_the_face_of_the_wire": {"form": "in place of Cu, 0.4 Å beyond the outermost plane of the face of Cu, which is only of adatoms", "r²SCAN": {"site_without_the_guest": {"neighbours": "5 Cu at a mean 2.42 Å"}, "guest_off_that_site_A": 0.46, "guest_to_neighbours_A": {"Cu": [2.66, 2.67, 2.69, 2.7, 2.84]}, "largest_move_of_the_host_A": 0.05, "guest_Bader_charge_e": 0.32, "change_in_work_function_eV": 0.03, "segregation_energy_eV": -1.44}, "change_in_work_of_separation_eV_per_guest": {"r²SCAN": -0.53, "PBEsol": -0.54, "RPBE": -0.59}, "at_this_coverage": {"r²SCAN": {"J_m2": -0.13, "percent_of_the_clean_work": -3.0}}, "agreement": "The methods agree on the sign. In r²SCAN, PBEsol and RPBE it lowers the work of this parting, which may not be the easiest. They span 0.06 eV, or 10% of the largest."}, "with_the_guest_on_the_face_of_the_other_material": "No value is given. That parting may be the easier one.", "notes_on_the_results": {"doubts": ["The clean Cu parts more easily within itself, so this isn't where the joint would break, and its own atoms may also gain by staying on the other face."]}}, "structure": {"about": "The lowest form at the interface, relaxed in r²SCAN, in Å, from the guest outwards. The interface is normal to z.", "cell": [[7.585, 4.379, 0.0], [-7.585, 4.379, 0.0], [0.928, 1.624, 25.148]], "atoms": "In 0.00 0.00 0.00; O 0.07 2.07 0.07; O 1.97 0.18 0.89; O -0.90 -1.04 1.79; O -2.42 0.19 0.18; Cu -0.72 0.01 -2.33; Cu 1.84 0.09 -2.09; Si -2.46 -1.13 1.10; Cu 0.52 -2.06 -2.02; Cu 0.56 2.24 -1.94; Si 2.62 -1.23 1.38; Si 0.11 -1.39 3.06; Cu 1.18 -3.23 0.05; O 1.55 -1.82 2.47; Si 0.03 3.26 1.14; Cu -2.00 -2.17 -1.84; O -2.55 -2.42 0.13; Cu 3.40 1.10 0.07; O 2.76 -2.30 0.18; Cu -3.18 0.09 -1.74; Cu -1.98 2.26 -2.04; O -0.99 2.89 2.35; O 0.25 -0.06 3.96; Cu 3.08 -2.12 -1.83; O 1.50 3.53 1.81; Cu 0.60 0.82 -4.14; Cu 3.07 2.27 -2.06; O -3.53 -1.30 2.30; Cu -0.69 -1.48 -4.14; O 4.06 -0.88 1.99; O 2.15 1.80 3.68; Cu -1.98 0.82 -4.11; O -0.50 -2.66 3.79; Cu 1.85 -1.44 -4.04; Cu 4.33 0.03 -2.03; Si -2.41 3.06 3.07; Si 1.16 1.06 4.74; O -2.89 1.67 3.74; Cu -0.67 2.98 -3.97; Cu 3.13 0.79 -4.08; Cu -3.15 -1.37 -3.95; Cu 1.84 2.96 -4.04; Cu 0.57 -3.61 -4.00; Cu -1.92 -3.60 -3.94; O 0.17 2.14 5.41; Si -5.01 -1.20 2.97; Cu -4.44 0.78 -3.94; Cu 4.34 -1.41 -4.01; Cu -5.74 0.03 -2.04; Cu 0.60 -0.71 -6.11; O 2.06 0.32 5.85; Si -3.94 1.03 4.79; Cu -0.68 1.51 -6.13; O -4.94 -0.01 4.06; O -2.42 -2.28 5.51; Cu -1.94 -0.70 -6.12; O 2.73 -2.20 5.44; Cu 1.88 1.50 -6.13; O -3.05 0.27 5.91; O 5.24 -0.15 4.17; Cu -0.66 -2.93 -6.12; Cu 3.12 -0.70 -6.10; Cu 1.86 -2.92 -6.07; Cu -3.22 1.50 -6.10; Si 2.54 -1.05 6.57; Cu 6.90 0.07 -1.78; Si -2.54 -1.09 6.61; O 7.22 0.21 0.29; Si 0.01 3.27 6.58; O -1.08 -0.82 7.25; Cu -3.17 -2.88 -6.06; Cu -4.44 -0.70 -6.04; Si 6.14 0.99 4.88; O 1.43 -1.53 7.62; O 1.45 3.53 7.24; Cu -0.65 0.00 -8.16; O -1.10 2.78 7.64; Cu 5.65 -0.71 -6.04; O 3.97 -0.80 7.27; Cu 1.87 0.00 -8.17; Cu 0.61 -2.19 -8.15; Si 0.00 -1.30 8.36; Cu 0.61 2.20 -8.16; O -3.61 -1.57 7.70; Cu -1.92 -2.19 -8.15; Cu -1.94 2.20 -8.15; Cu -3.19 0.01 -8.16; Cu 3.12 -2.18 -8.15; Cu 4.41 0.01 -8.13; Si 2.53 3.08 8.36; Si -2.53 3.08 8.36; O 7.11 0.30 5.96; Cu -0.66 -4.39 -8.15; Cu -6.99 -0.71 -6.07; O 0.18 -0.14 9.50; Cu -4.43 -2.17 -8.15; O -0.48 -2.62 9.16; O 2.05 1.76 9.16; O -3.01 1.76 9.16; Cu -5.71 -0.01 -8.13; Cu 0.61 0.71 -10.22; Cu -0.65 -1.48 -10.21; Cu -1.91 0.71 -10.19; Cu 1.88 -1.48 -10.23; Cu -0.65 2.89 -10.23; Cu 0.37 1.61 10.52; O -4.87 -0.14 9.50; Cu 3.16 0.71 -10.19; Cu -3.17 -1.48 -10.22; Cu 0.62 -3.67 -10.18; O 5.24 -0.14 9.50; Cu 1.57 -0.68 10.87; Cu -1.92 -3.67 -10.20; Cu -1.03 -0.64 10.96; Cu -4.46 0.71 -10.20; Cu -2.17 1.52 10.89; Cu 4.41 -1.47 -10.21; Cu 0.36 -2.86 10.89; Cu 2.89 1.52 10.89; Cu -3.48 -0.68 10.87; Cu -0.95 3.70 10.87; Cu -4.69 1.61 10.52; Cu 1.50 3.74 10.96; Cu 4.03 -0.64 10.96; Cu -5.70 -1.48 -10.21; Cu 5.42 1.61 10.52; Cu 0.61 -0.77 -12.29; Cu -0.66 1.39 -12.30; Cu -1.88 -0.75 -12.27; Cu 1.90 1.40 -12.22; Cu -0.63 -2.98 -12.22; Cu -3.17 1.40 -12.21; Cu 3.17 -0.75 -12.27; Cu 1.87 -2.99 -12.30; Cu -3.18 -2.98 -12.29; Cu -4.44 -0.77 -12.29; Cu 5.67 -0.77 -12.29; Cu -6.94 -0.75 -12.27"}, "run_times": ["relaxations with the learned potential PET-MAD, which propose the guest's sites, 3 runs (108 to 138 atoms): 190 to 890 s each on 16 vCPUs (AMD EPYC).", "r²SCAN relaxation, 15 runs (108 to 139 atoms): 102 to 1,388 s each on 8 vCPUs (AMD EPYC, Intel Xeon).", "r²SCAN single point, with a search for lower electronic states, in the DFT code, 2 runs (108 to 138 atoms): 44 s each on one H200.", "r²SCAN single point, with a search for lower electronic states, in the DFT code, 3 runs (108 to 138 atoms): 839 to 1,151 s each on 16 vCPUs (AMD EPYC, Intel Xeon).", "PBEsol stresses of the perfect crystal, for its lattice, in the DFT code (1 atoms): 4 s on 16 vCPUs (AMD EPYC).", "PBEsol single point, with a search for lower electronic states, in the DFT code, 5 runs (108 to 138 atoms): 24 to 45 s each on one H100.", "PBEsol single point, with a search for lower electronic states, in the DFT code (108 atoms): 24 s on one H200.", "RPBE stresses of the perfect crystal, for its lattice, in the DFT code (1 atoms): 5 s on 16 vCPUs (AMD EPYC).", "RPBE single point, with a search for lower electronic states, in the DFT code, 3 runs (108 to 138 atoms): 25 to 44 s each on one H100.", "RPBE single point, with a search for lower electronic states, in the DFT code, 3 runs (108 to 138 atoms): 30 to 48 s each on one H200.", "r²SCAN single point, with a search for lower electronic states, in the DFT code, 6 runs (138 atoms): 46 to 68 s each on one H100.", "r²SCAN relaxation (138 atoms): 218 s on 16 vCPUs (AMD EPYC).", "r²SCAN relaxation, 6 runs (138 to 139 atoms): 15 to 23 s each on one H100."]}